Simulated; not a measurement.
{"formula": "YFe9Al2", "space_group": "P4/mbm", "property": "Bader charges", "method": {"name": "r²SCAN, with Bader's analysis of the density", "program": "our DFT code", "known_error": "In our tests on over 100 crystals, our DFT code's and VASP's mean charges of an element differed by 0.01 e in the median, and by about 0.3 e at most, in perchlorates, where our DFT code's match a calculation with all the electrons."}, "notes": ["Sites are numbered by element in the order of the structure's list, and are given only where an element's atoms differ by 0.05 e or more.", "A Bader charge is not an oxidation state: in a salt it's usually smaller, and in an alloy it also counts how the atoms share the space.", "Our own script averages the atoms' charges, and gives any maximum of the density on a bond between two like atoms of a non-metal or metalloid to those atoms.", "Electrons between the atoms, as in an electride, count as an atom's unless the density has a maximum there.", "The remaining notes are on the crystal's structure and ground state.", "r²SCAN puts the magnetic metals Cr, Fe and Co too low in energy beside many of their compounds, so one that has been made can seem unstable, most of all where that element is among its competing phases.", "r²SCAN can give a metal moments that are too large, or that the real one lacks, and can choose the wrong order."], "structure": {"cell": {"a": 8.276, "c": 4.869}, "sites": [["Y", "2a", 0, 0, 0], ["Fe", "2c", 0, 0.5, 0.5], ["Fe", "8j", 0.0673, 0.2115, 0.5], ["Fe", "8k", 0.1769, 0.6769, 0.2475], ["Al", "4g", 0.3799, 0.8799, 0]], "relaxed_in": "r²SCAN", "starting_structure": "a calculated one from the Alexandria database"}, "values": {"mean_charges_e": {"Y": 1.67, "Fe": -0.38, "Al": 0.86}, "charges_of_unlike_sites_e": {"Fe1": -0.37, "Fe2": -0.25, "Fe3": -0.51}, "mean_basin_volumes_Å3": {"Y": 14.8, "Fe": 14.3, "Al": 11.7}}, "ground_state": {"method": "r²SCAN", "program": "our DFT code", "energy_above_hull_meV_per_atom": 78, "magnetic_order": "antiferromagnetic"}, "run_times": {"this_property": ["Our DFT code, r²SCAN single point with Bader charges (48 atoms, 150 k-points, spin-polarised): 3.4 min on 16 vCPUs (Intel Xeon)."]}}